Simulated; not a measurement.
{"what": "The passage of one Cu atom through monolayer h-BN with a single B vacancy, at 6% biaxial tension.", "series": ["Metals through monolayer h-BN with a single B vacancy, at 6% biaxial tension (the metal changes)", "Cu through monolayer h-BN with a single B vacancy, under biaxial tension (the strain changes)"], "method": "Plane-wave PAW DFT in our DFT code, with a smooth cutoff about 510 eV, Gaussian smearing of 0.01 eV, a dipole correction and a search for lower electronic states at each minimum and top. Structures, and every value that names no other method, are from r²SCAN+rVV10 on Γ alone, at its own lattice constant. The values of HSE06+rVV10, rev-vdW-DF2, RPBE are single points at those structures, and not their own minima or saddles. HSE06's rVV10 has our DFT code's own fitted damping. RPBE has no dispersion. The periodic cell is neutral, with one guest, and the sheet free-standing, with no substrate, metal film or field. Energies are static, with no zero-point or thermal terms, and with collinear spin and no spin–orbit coupling.", "search": "The learned potential PET-MAD-S 1.6 proposed the structures: it dropped the atom on up to ten spots of each face (or of one, where they're alike) and put it at 16 random places in the sheet, all within 2.3 Å of the defect's middle. The minima and tops given here were then relaxed in r²SCAN+rVV10, with every atom free and the cell fixed, the tops by a climbing elastic band. The atom was also dropped into the widest channel in r²SCAN+rVV10 itself. The path is the lowest over all those hops, which may be joined through copies by symmetry. Hops that looked far lower than the highest weren't climbed. No path was tried on which the atom stays behind in place of one of the sheet's, so a lower route may exist.", "lab_check": "The barriers are unchecked, as we found no measured one for a metal's passage through a known opening. Against related measurements, mostly on supported sheets or bulk crystals, r²SCAN+rVV10 missed two of our marks. Taking a top under the free atom's energy plus 0.3 eV as passable, it gave 4 of 5 reported outcomes (3 of them inferred with DFT's help), but not the only one that was blocked, Au at bilayer silica. For K on graphene it gave a binding 46% (0.46 eV) stronger, and a height just over 7% lower, than those on graphite, against marks of 25% and 7%. It met our marks on 6 bond lengths in graphene's holes (1.2% off on average; 4 are EXAFS fits of N-doped carbon powders) and on adatoms' sites and magnetism (5 of 6 right, but not Co's site).", "known_errors": "The search can miss a lower path or minimum. A second one, with other random starts and twice the effort, moved 5 of 58 random cases' barriers by over 0.1 eV: one down by 0.4 eV (53%), and four up by 8 to 14%. Another learned potential led DFT to a barrier over 0.1 eV lower in 2 of 27 (by 4 to 5%), and to such a deeper minimum in 1 of 28 (by 7% of its binding). Cells about twice as large moved 10 barriers by 0.05 eV on average (1.5% of their mean, but 45% of the smallest), and their binding energies by up to 7%, though the cases that depend most on the k-mesh weren't among them. In 4 cases VASP, on the same structures, differed by up to 0.02 eV in the barrier (at most 8%) and up to 0.13 eV in the binding energy (29% of that one).", "definitions": "A minimum counts if the guest has pulled none of the sheet's atoms from its place and lies within 3.1 Å of the defect's axis, or else only where no other was found. A landing is the lowest such one that an atom dropped from that side relaxed into, which can lie within the sheet, or at which the proposed paths stopped at over 0.5 Å from the middle on that side, if the way from there has the same top. A barrier is the path's top over that landing, so it leaves out the energy to get away again afterwards. The binding energy is the free atom's and the empty sheet's, less that of the deepest minimum that counts, which needn't lie on the path. A height is over the sheet's middle plane, as that lies about the atom. The solid metal is fcc Cu.", "empty_sheet": {"cell": "N36B35", "unstrained_lattice_constant_A": 2.499, "faces_are_alike": true, "widest_straight_channel_radius_to_the_nuclei_A": 1.88, "buckling_A": 0.0, "cell_moment_muB": {"r²SCAN+rVV10": 1.0, "HSE06+rVV10": 1.0, "rev-vdW-DF2": 1.0, "RPBE": 1.0}, "highest_filled_and_lowest_empty_level_from_the_upper_vacuum_eV": {"r²SCAN+rVV10": [-6.23, -4.73], "HSE06+rVV10": [-6.78, -4.36]}, "about": "This is the lowest form that was found from starts near the plain cut. One whose atoms have hopped to other sites could be lower.", "largest_move_as_the_opening_relaxed_A": 0.36}, "free_atom_moment_muB": {"r²SCAN+rVV10": 1.0, "HSE06+rVV10": 1.0, "rev-vdW-DF2": 1.0, "RPBE": 1.0}, "outcome": "In r²SCAN+rVV10 the opening holds the atom 6.2 eV more tightly than the perfect sheet does, so getting away costs more than passing.", "energies": {"barrier_from_above_eV": {"r²SCAN+rVV10": 0.22, "HSE06+rVV10": 0.19, "rev-vdW-DF2": 0.17, "RPBE": 0.21}, "binding_energy_eV": {"r²SCAN+rVV10": 6.9, "HSE06+rVV10": 6.31, "rev-vdW-DF2": 6.58, "RPBE": 5.79}, "top_over_the_free_atom_eV": {"r²SCAN+rVV10": -6.68, "HSE06+rVV10": -6.12, "rev-vdW-DF2": -6.41, "RPBE": -5.58}, "deepest_minimum_over_the_solid_metal_eV": {"r²SCAN+rVV10": -2.76}, "top_over_the_solid_metal_eV": {"r²SCAN+rVV10": -2.55}, "deepest_minimum_over_an_adatom_on_the_perfect_sheet_eV": {"r²SCAN+rVV10": -6.18, "HSE06+rVV10": -5.96, "rev-vdW-DF2": -6.11, "RPBE": -5.78}, "top_over_an_adatom_on_the_perfect_sheet_eV": {"r²SCAN+rVV10": -5.96, "HSE06+rVV10": -5.77, "rev-vdW-DF2": -5.95, "RPBE": -5.58}}, "agreement": {"barrier_from_above": "The 4 functionals span 0.05 eV (23% of r²SCAN+rVV10's value), and agree on the sign.", "binding_energy": "The 4 functionals span 1.11 eV (16% of r²SCAN+rVV10's value), and agree on the sign.", "top_over_the_free_atom": "The 4 functionals span 1.10 eV (16% of r²SCAN+rVV10's value), and agree on the sign."}, "landing_from_above": {"height_A": 0.47, "nearest_neighbours_A": {"N": [1.85, 1.85, 1.85]}, "guest_hirshfeld_moment_muB": 0.83, "guest_bader_charge_e": 1.05, "largest_move_of_a_sheet_atom_A": 0.13, "cell_moment_muB": {"r²SCAN+rVV10": 2.0, "HSE06+rVV10": 2.0, "rev-vdW-DF2": 2.0, "RPBE": 2.0}, "highest_filled_and_lowest_empty_level_from_the_upper_vacuum_eV": {"r²SCAN+rVV10": [-6.11, -5.08], "HSE06+rVV10": [-6.66, -4.71]}}, "top_of_the_path": {"height_A": 0.0, "nearest_neighbours_A": {"N": [1.83, 1.83, 1.83]}, "guest_hirshfeld_moment_muB": 0.81, "guest_bader_charge_e": 1.03, "largest_move_of_a_sheet_atom_A": 0.06, "cell_moment_muB": {"r²SCAN+rVV10": 2.0, "HSE06+rVV10": 2.0, "rev-vdW-DF2": 2.0, "RPBE": 2.0}, "highest_filled_and_lowest_empty_level_from_the_upper_vacuum_eV": {"r²SCAN+rVV10": [-6.13, -5.46], "HSE06+rVV10": [-6.72, -5.07]}, "energy_of_bending_the_sheet_alone_eV": 0.24}, "path": {"about": "From above to below, in r²SCAN+rVV10. Energies count from the landing from above, and the images' include the smearing's entropy.", "steps": [{"minimum_eV": 0.0, "height_A": 0.47, "nearest_neighbours_A": {"N": [1.85, 1.85, 1.85]}}, {"hop": "climbed", "top_eV": 0.22, "images_height_A": [0.47, 0.32, 0.0, -0.31, -0.47], "images_eV": [0.0, 0.04, 0.22, 0.05, 0.0], "images_cell_moment_muB": [2.0, 2.0, 2.0, 2.0, 2.0]}, {"minimum_eV": 0.0, "height_A": -0.47, "nearest_neighbours_A": {"N": [1.85, 1.85, 1.85]}}], "crosses_this_far_from_the_axis_A": 0.0}, "structures": {"about": "Cartesian positions in Å, from r²SCAN+rVV10, of the guest and of 24 of the sheet's atoms about its way.", "cell": [[15.896, 0.0, 0.0], [-7.948, 13.767, 0.0], [0.0, 0.0, 14.0]], "empty": ["N 1.64 -0.95 0.00", "B -1.37 2.37 0.00", "N -0.01 1.89 0.00", "N -1.35 3.90 0.00", "B 1.37 -2.38 0.00", "N 2.70 -3.12 0.00", "B 2.74 0.00 0.00", "N 4.05 -0.78 0.00", "B 1.37 2.37 0.00", "N 2.67 1.54 0.00", "B 0.00 4.64 0.00", "N 1.35 3.89 0.00", "B 4.01 -2.32 0.00", "B 3.99 2.30 0.00", "N -4.04 -0.78 0.00", "B -4.01 -2.32 0.00", "N -2.70 -3.11 0.00", "B -2.73 0.00 0.00", "N -1.63 -0.94 0.00", "B -3.99 2.31 0.00", "N -2.67 1.54 0.00", "B 0.00 -4.61 0.00", "B -1.36 -2.37 0.00", "N 0.00 -3.09 0.00"], "landing_from_above": ["Cu 0.00 0.00 0.50", "N 1.56 -0.90 0.09", "B -1.35 2.38 0.01", "N 0.00 1.80 0.09", "N -1.35 3.89 0.00", "B 1.39 -2.36 0.02", "N 2.70 -3.11 0.00", "B 2.74 -0.02 0.02", "N 4.05 -0.78 0.00", "B 1.35 2.38 0.02", "N 2.67 1.54 0.01", "B 0.00 4.63 0.00", "N 1.35 3.89 0.00", "B 4.01 -2.32 0.00", "B 3.99 2.30 0.00", "N -4.05 -0.78 -0.01", "B -4.01 -2.32 -0.01", "N -2.70 -3.11 0.00", "B -2.74 -0.02 0.01", "N -1.56 -0.90 0.09", "B -3.99 2.30 0.00", "N -2.67 1.54 0.00", "B 0.00 -4.60 0.00", "B -1.39 -2.36 0.01", "N 0.00 -3.08 0.01"], "top_of_the_path": ["Cu 0.00 0.00 0.00", "N 1.58 -0.91 0.00", "B -1.36 2.39 0.00", "N 0.00 1.83 0.00", "N -1.35 3.90 0.00", "B 1.40 -2.37 0.00", "N 2.71 -3.12 0.00", "B 2.75 -0.02 0.00", "N 4.05 -0.78 0.00", "B 1.36 2.39 0.00", "N 2.67 1.54 0.00", "B 0.00 4.64 0.00", "N 1.35 3.90 0.00", "B 4.02 -2.32 0.00", "B 3.99 2.30 0.00", "N -4.05 -0.78 0.00", "B -4.02 -2.32 0.00", "N -2.71 -3.12 0.00", "B -2.75 -0.02 0.00", "N -1.58 -0.91 0.00", "B -3.99 2.30 0.00", "N -2.67 1.54 0.00", "B 0.00 -4.60 0.00", "B -1.40 -2.37 0.00", "N 0.00 -3.08 0.00"]}, "run_times": ["relaxation with r²SCAN+rVV10 in our DFT code (2 atoms): 4 s on 8 vCPUs (AMD EPYC).", "starting structures, relaxed by the learned potential PET-MAD-S 1.6 (71 atoms): 71 s on 4 vCPUs (AMD EPYC).", "r²SCAN+rVV10 relaxations in our DFT code, with searches for lower electronic states, 18 runs (71 to 72 atoms): 67 to 429 s each on 16 vCPUs (AMD EPYC).", "a search for resting places and paths, by the learned potential PET-MAD-S 1.6 (72 atoms): 121 s on 8 vCPUs (AMD EPYC).", "r²SCAN+rVV10 climbing elastic band in our DFT code, with a search for lower electronic states at its top (72 atoms): 625 s on 16 vCPUs (AMD EPYC).", "single points in our DFT code, with searches for lower electronic states, by r²SCAN+rVV10, rev-vdW-DF2, RPBE, 4 runs (1 to 72 atoms): 37 to 244 s each on 16 vCPUs (AMD EPYC).", "HSE06+rVV10 single point in our DFT code, started from r²SCAN+rVV10's, with searches for lower electronic states, 4 runs (1 to 72 atoms): 18 to 32 s each on one H200.", "single points in our DFT code, with searches for lower electronic states, by r²SCAN+rVV10 (71 atoms): 59 s on 16 vCPUs (AMD EPYC).", "r²SCAN+rVV10 relaxation of the solid metal in our DFT code (1 atoms): 9 s on 8 vCPUs (AMD EPYC)."]}